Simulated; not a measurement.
{"formula": "Zr3Pd7Si4", "space_group": "C2/m", "property": "relaxed structure and formation energy", "method": {"name": "r²SCAN", "program": "dft", "known_error": "On alloys and other crystals with few anions or none in our tests, it missed measured formation enthalpies by 0.05 eV per atom and volumes by 1.5% on average. Its competing phases and elements may have used any of our builds. Put on one zero, their energies agreed within 0.13 meV per atom in nine of ten, but about one magnetic run in fifty ended in another state."}, "notes": ["A learned potential took the relaxation's first steps, and DFT finished it. No distortion of lower symmetry was looked for, except any that an order of spins or orbitals brings, so the crystal may be unstable against one.", "The hull is built from a list of measured and predicted phases of these elements, in the same method. Most of those were relaxed by a learned potential and then loosely by DFT, which in a few left the potential's cell as it was.", "In our tests the cohesive energies of 22 transition metals missed by 0.4 eV per atom on average, and a compound carries its elements' errors in proportion.", "The states at the Fermi level are averaged over about 0.1 eV.", "A label such as Zr1 counts that element's sites, in the structure's order.", "The formation energy is relative to ω-Zr (lower in r²SCAN than its usual form), fcc Pd (ferromagnetic in r²SCAN, unlike the real metal; the moments lower that metal by about 10 meV per Pd atom) and diamond Si.", "Our list of phases has no other structure of this formula, so none was compared."], "values": {"formation_energy_eV_per_atom": -0.858, "energy_above_hull_meV_per_atom": 45, "cohesive_energy_eV_per_atom": 5.46, "band_gap_eV": 0.0, "states_at_fermi_level_per_eV_per_atom": 0.49, "unenhanced_sommerfeld_coefficient_mJ_per_K2_per_mol_of_atoms": 1.15, "density_g_per_cm3": 8.52, "volume_Å3_per_atom": 15.75, "magnetic_order": "none", "dimensions_of_bonding": 3, "is_polar": false, "nearest_neighbours_Å": {"Pd–Si": 2.39, "Zr–Si": 2.87}, "neighbours": {"Zr1": "6 Si (2 at 2.87 and 4 at 2.92 Å) and 10 Pd (4 at 3.24, 2 at 3.25 and 4 at 3.36 Å)", "Zr2": "4 Si (2 at 2.88 and 2 at 2.92 Å) and 10 Pd at 2.91 to 3.14 Å", "Pd1": "2 Si at 2.45 Å (180° apart), 6 Pd (4 at 2.81 and 2 at 2.96 Å) and 4 Zr at 2.96 Å [cuboctahedron]", "Pd2": "3 Si (2 at 2.48 and 1 at 2.56 Å), 5 Pd (4 at 2.77 and 1 at 2.96 Å) and 4 Zr (1 at 2.91, 2 at 2.93 and 1 at 3.25 Å)", "Pd3": "4 Si (1 at 2.39, 1 at 2.47 and 2 at 2.49 Å), 3 Pd (1 at 2.76 and 2 at 2.85 Å) and 5 Zr (2 at 2.97, 1 at 3.14 and 2 at 3.36 Å)", "Pd4": "3 Si (1 at 2.42 and 2 at 2.44 Å), 5 Pd (1 at 2.76, 2 at 2.77 and 2 at 2.81 Å) and 4 Zr (1 at 2.96, 1 at 3.05 and 2 at 3.24 Å)", "Si1": "6 Pd at 2.44 to 2.49 Å and 3 Zr (1 at 2.87 and 2 at 2.92 Å)", "Si2": "5 Pd at 2.39 to 2.56 Å and 4 Zr (2 at 2.88 and 2 at 2.92 Å)"}, "shortest_distances_of_other_pairs_Å": {"Zr–Zr": 3.91, "Si–Si": 3.91}, "lowest_mixture_of_other_formulas": [{"formula": "ZrPdSi", "space_group": "Pnma", "share_of_atoms": 0.536, "formation_energy_eV_per_atom": -1.042, "structure_is_from": "the Materials Project"}, {"formula": "ZrPd5Si", "space_group": "P4/mmm", "share_of_atoms": 0.25, "formation_energy_eV_per_atom": -0.792, "structure_is_from": "Alexandria"}, {"formula": "Pd2Si", "space_group": "P-62m", "share_of_atoms": 0.214, "formation_energy_eV_per_atom": -0.683, "structure_is_from": "the Materials Project"}], "energy_above_that_mixture_meV_per_atom": 45}, "structure": {"cell": {"a": 14.973, "b": 3.91, "c": 9.199, "beta": 125.02}, "sites": [["Zr", "2a", 0, 0, 0], ["Zr", "4i", 0.3188, 0, 0.3225], ["Pd", "2c", 0, 0, 0.5], ["Pd", "4i", 0.1698, 0, 0.4297], ["Pd", "4i", 0.3075, 0, 0.971], ["Pd", "4i", 0.4894, 0, 0.7092], ["Si", "4i", 0.1084, 0, 0.8251], ["Si", "4i", 0.3421, 0, 0.7471]], "relaxed_in": "r²SCAN", "before_relaxation": {"source": "a calculated one from the Alexandria database", "space_group": "C2/m", "cell": {"a": 15.071, "b": 3.933, "c": 9.26, "beta": 124.93}, "sites": [["Zr", "2a", 0, 0, 0], ["Zr", "4i", 0.3186, 0, 0.3218], ["Pd", "2c", 0, 0, 0.5], ["Pd", "4i", 0.1698, 0, 0.4301], ["Pd", "4i", 0.3079, 0, 0.9715], ["Pd", "4i", 0.4892, 0, 0.7094], ["Si", "4i", 0.1086, 0, 0.8253], ["Si", "4i", 0.3421, 0, 0.7474]]}}, "notes_on_the_results": {"notes": ["No lower state came from starting with parallel or opposed spins."]}, "run_times": {"relaxation_and_ground_state": ["The learned potential PET-MAD, first guess at the structure, which DFT may not use (14 atoms): 12 s on 4 vCPUs (AMD EPYC).", "r²SCAN single point, 2 runs (14 atoms): 22 s (160 k-points, light settings) and 62 s (48 k-points, spin-polarised) on 4 vCPUs (Intel Xeon).", "r²SCAN single point, 11 runs: from 9 s (14 atoms, 160 k-points, spin-polarised, light settings) to 72 s (28 atoms, 96 k-points, spin-polarised, light settings) on 16 vCPUs, summing to 5.5 min.", "r²SCAN relaxation (14 atoms, 200 k-points, 5 steps): 31 s on 16 vCPUs (Intel Xeon).", "r²SCAN single point with band energies (14 atoms, 240 k-points, bands at 309 k-points): 17 s on 16 vCPUs (AMD EPYC).", "Together these used 1.8 vCPU-hours."]}}